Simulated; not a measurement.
{"step": "N2H4* → NH2NH* + H*", "covered_by": "Me-amd*, 5 in the cell, or 3.1 a nm²", "abbreviations": {"Me-amd": "N,N'-dimethylacetamidinate, C4H9N2"}, "face": "Ru(0001)", "about": "Part of a network of reactions for the thermal atomic layer deposition of Ru on itself. The slab was cut from the crystal at rev-vdW-DF2's lattice (a = 2.711, c = 4.276 Å), and is 6.4 Å thick, with its lowest 50% of atoms held. In rev-vdW-DF2's tests of this slab with Cl, CO and an adatom, a finer k-mesh than the energies' moved an energy of adsorption by up to 0.01 eV (0.5%), a wider cell (where the site was the same) by 0.01 eV (0.6%), and more held layers by 0.07 eV (3.3%), where the percentages are of those energies' mean size.", "method": "Plane-wave PAW DFT in our DFT code. rev-vdW-DF2 made the structures and vibrations, from starts that learned potentials proposed, and r²SCAN+rVV10, optB88-vdW and RPBE are single points on those structures. optB88-vdW is close kin to rev-vdW-DF2, so their agreement shows little. RPBE has no dispersion, so it binds large fragments too weakly, to the slab and to each other. A star marks what is adsorbed. Energies are electronic, with no zero-point energy unless they say so. PET-MAD ran with D3 dispersion. The slab is Ru100, with its lowest 50 atoms held, in a cell of 1.59 nm² by 25 Å, with a dipole correction. Its k-mesh is 2×2 shifted for structures and 3×3 shifted for energies, which are extrapolated from a Gaussian smearing of 0.2 eV. Each energy had a search for lower electronic states. rev-vdW-DF2's also tested for a magnet, and the other methods have spin only where it found one. In a bond or a structure the slab's atoms are marked (s) and the layer's (l), and z is from the slab's highest atom under the layer alone. Atoms count as bonded within 1.22 times the sum of their covalent radii plus 0.1 Å, and hollows of different stacking aren't told apart. Wavenumbers are with the slab held still, so by the reduced mass the stretch of a bond to one of its atoms is too low, by up to about half where that atom is much the lighter. The layer is held still too, so the stretch of a heavy atom's bond to one of its light atoms can be several times too low. The layer's copies are spectators, and whatever the equation names is added to them. Every structure has that same count, which stay whole on the slab but are arranged anew, and its energy is taken against the layer alone, as its own search arranged it, which needn't be the lowest way. What is added can squeeze the spectators into the rest of a small cell, which can cost more than on a wide face at this coverage. Only a metal atom that is added, bare or in a complex, may bond to spectators, and not if one of its ligands is their like. Any other bond to one counts as another species, and so as another step. Whether such a layer would form, or last at a process's temperature, isn't tested here. Each reactant and product is at its lowest found, in a cell of its own with the whole layer.", "the_layer_alone_in_rev-vdW-DF2": {"copies_by_their_bonds": {"N to 1 Ru (×2)": 3, "N to 1 Ru; N to 2 Ru": 2}}, "search": "The learned potential PET-MAD began 18 scans and 40 guesses with the bonds half made, tried tops in 64 further arrangements of the spectators, and refined the lowest. DFT tried 2 of its lowest paths, and a lower one may exist. Moves between sites, of the spectators too, are taken to be faster than the step.", "known_errors": ["Against 15 barriers of small molecules on Ru, Rh, Ir and NiAl, derived from measurements (three are those of functionals that match molecular beams, one of them RPBE), the mean absolute error was 0.41 eV (46% of the mean size) in rev-vdW-DF2, 0.50 (55%) in r²SCAN+rVV10, 0.35 (39%) in optB88-vdW and 0.16 (18%) in RPBE. On average rev-vdW-DF2 put the 7 from the gas 0.56 eV (77%) too low, the 5 splittings on the surface 0.29 eV (31%) too low and the 3 recombinations 0.28 eV (22%) too high. In rev-vdW-DF2, 29 differences between them of over 0.2 eV (0.87 on average) were 58% off, and 86% had the right sign. So rev-vdW-DF2 missed our pass mark (0.2 eV and 25%, with differences under 50% off and 85% right in sign). RPBE met it. Trends between faces are barely tested. No measured case had a halogen, a precursor or a large ligand, or was on Mo or a silicide.", "That check is of clean faces. Among spectators only two values were checked, water's binding among O on Ru and CO's barrier to burning among O on Rh (with 0.44 of a layer, against the measured 0.5), and the mean absolute error was 0.18 eV (20% of the mean size) in rev-vdW-DF2, 0.33 (37%) in r²SCAN+rVV10, 0.18 (21%) in optB88-vdW and 0.27 (30%) in RPBE. These are too few for a pass.", "A lower arrangement may exist. A fragment that is no step's reactant has seldom had such a start.", "Of 161 random states and tops on covered faces, a search twice as long from another seed found one lower by over 0.1 eV for 29 (18%), by 1.12 eV at most, and only a higher one for 25. It found one for 1 of the 2 that had none.", "In 14 random cases with no spin in the narrower cells, VASP's r²SCAN+rVV10 gave the saddles' heights over their two ends within 0.008 eV of this program's on average (1.0% of their mean size), and 0.04 eV at worst."], "outcome": "The top is a saddle that was converged on DFT's forces, with a negative curvature along its mode. DFT relaxations from its two sides gave the structures before and after it. Those could stop at 0.05 eV/Å, so either may be a shelf and no true minimum.", "top_above_the_reactants_eV": {"covered": {"rev-vdW-DF2": 0.77, "r²SCAN+rVV10": 0.84, "optB88-vdW": 0.85, "RPBE": 0.91, "range": "0.14 eV, 17% of their mean size (0.08 eV without RPBE)"}, "clean": {"rev-vdW-DF2": 0.86, "r²SCAN+rVV10": 0.93, "optB88-vdW": 0.9, "RPBE": 0.92}}, "top_above_the_free_molecule_eV": {"covered": {"rev-vdW-DF2": 0.08, "r²SCAN+rVV10": -0.04, "optB88-vdW": 0.13, "RPBE": 1.53, "range": "1.57 eV, 353% of their mean size (0.17 eV without RPBE)", "signs": "differ"}, "clean": {"rev-vdW-DF2": -0.87, "r²SCAN+rVV10": -0.98, "optB88-vdW": -0.78, "RPBE": 0.13}}, "top_above_the_products_eV": {"covered": {"rev-vdW-DF2": 1.62, "r²SCAN+rVV10": 1.75, "optB88-vdW": 1.6, "RPBE": 1.55, "range": "0.20 eV, 12% of their mean size (0.15 eV without RPBE)"}, "clean": {"rev-vdW-DF2": 1.6, "r²SCAN+rVV10": 1.74, "optB88-vdW": 1.58, "RPBE": 1.53}}, "reaction_energy_eV": {"covered": {"rev-vdW-DF2": -0.85, "r²SCAN+rVV10": -0.91, "optB88-vdW": -0.75, "RPBE": -0.64, "range": "0.27 eV, 34% of their mean size (0.16 eV without RPBE)", "signs": "agree"}, "clean": {"rev-vdW-DF2": -0.74, "r²SCAN+rVV10": -0.81, "optB88-vdW": -0.68, "RPBE": -0.61}}, "rise_of_the_top_from_the_clean_face_eV": {"rev-vdW-DF2": 0.96, "r²SCAN+rVV10": 0.95, "optB88-vdW": 0.91, "RPBE": 1.4, "range": "0.49 eV, 46% of their mean size (0.05 eV without RPBE)", "signs": "agree"}, "rates": {"about": "By transition-state theory, at kT/h over the highest in free energy of the top and the two sides, with no tunnelling, diffusion or count of equivalent paths. Where two fragments meet, a constant is per site, and is to be multiplied by both coverages. The adsorbate's atoms vibrate harmonically on a rigid slab, with imaginary modes and those under 50 cm⁻¹ raised to that, which understates the entropy of what is loosely bound. They leave out the layer's own vibrations and the entropy of its arrangements.", "°C": [200, 300, 400], "forward": {"rev-vdW-DF2_zero_point_change_to_the_top_eV": -0.26, "rev-vdW-DF2_prefactor_over_the_top_at_300_°C_per_s": "6.0e+12", "log10_rate_constant_per_s": {"rev-vdW-DF2": [7.3, 8.3, 9.0], "r²SCAN+rVV10": [6.5, 7.7, 8.5], "optB88-vdW": [6.4, 7.6, 8.4], "RPBE": [5.8, 7.1, 8.0], "range": [1.5, 1.2, 1.0], "range_without_RPBE": [0.9, 0.7, 0.6]}}, "backward": {"rev-vdW-DF2_zero_point_change_to_the_top_eV": -0.1, "rev-vdW-DF2_prefactor_over_the_top_at_300_°C_per_s": "3.1e+13", "log10_rate_constant_per_s": {"rev-vdW-DF2": [-2.8, 0.1, 2.2], "r²SCAN+rVV10": [-4.2, -1.0, 1.2], "optB88-vdW": [-2.6, 0.3, 2.3], "RPBE": [-2.1, 0.7, 2.7], "range": [2.1, 1.7, 1.5], "range_without_RPBE": [1.6, 1.3, 1.1]}}, "from_the_gas": {"about": "Of an ideal gas that is trapped at every collision, and then either leaves or takes this step, on 15 sites a nm². It assumes a free way to where the path begins, which may be a ready hole in the layer, so the real chance may be orders of magnitude lower.", "collisions_per_site_and_s_at_10_Pa": [14000.0, 13000.0, 12000.0], "log10_chance_per_collision_if_the_way_in_is_free": {"rev-vdW-DF2": [-3.6, -3.6, -3.6], "r²SCAN+rVV10": [-2.3, -2.5, -2.7], "optB88-vdW": [-4.1, -4.0, -3.9], "RPBE": [-19.0, -16.4, -14.4], "range": [16.7, 13.9, 11.7], "range_without_RPBE": [1.8, 1.5, 1.2]}}}, "in_rev-vdW-DF2": {"apart": {"N2H4*": "N to 1 Ru", "H*": "H to 3 Ru", "NH2NH*": "N to 2 Ru; N to 1 Ru"}, "along_the_path": {"before": {"eV_against_the_top_on_the_structures_mesh": -0.66, "parting_N4–H5_Å": 1.03, "bonded": "N to 1 Ru (×2)"}, "top": {"eV_against_the_top_on_the_structures_mesh": 0.0, "parting_N4–H5_Å": 1.42, "bonded": "N to 1 Ru (×2); H to 2 Ru"}, "after": {"eV_against_the_top_on_the_structures_mesh": -1.3, "parting_N4–H5_Å": 2.83, "bonded": "N to 1 Ru; N to 2 Ru; H to 3 Ru"}}, "at_the_top": {"bonds_to_the_slab_Å": {"N1–Ru(s)": [2.18], "N4–Ru(s)": [2.17], "H5–Ru(s)": [1.89, 1.97]}, "own_bonds_Å": {"N1–H2": 1.03, "N1–H3": 1.03, "N1–N4": 1.43, "N4–H6": 1.02}, "bader_charge_e": -0.2, "bader_charges_e": {"N1": -0.68, "H2": 0.35, "H3": 0.36, "N4": -0.69, "H5": 0.12, "H6": 0.35}, "work_function_eV": {"the_layer_alone": 2.63, "with_it": 2.57}, "wavenumbers_cm-1": "1223i 167 220 274 284 363 482 558 666 884 989 1043 1181 1290 1535 3211 3327 3347", "to_the_nearest_spectators_Å": ["H2–H(l) 1.84", "H2–H(l) 2.03", "H6–C(l) 2.11"], "structure_Å": "N1 0.00 0.00 2.00; H2 -0.75 -0.19 2.68; H3 0.82 -0.59 2.22; N4 0.37 1.38 1.98; H5 -0.51 2.20 1.22; H6 1.11 1.60 2.66; Ru(s) -0.38 -0.53 -0.08; Ru(s) 0.92 1.77 -0.08; Ru(s) -1.85 1.81 -0.06; H(l) -2.39 0.34 3.31; H(l) -0.57 -2.01 3.55; C(l) 2.73 2.95 2.74"}}, "notes": ["Some of the clean face's values are from a cell of another width.", "In RPBE the reactant lies above the free molecule at this structure, so barriers and rates from that state mean little there."], "doubts": ["The barrier to getting through the layer from the gas has no estimate here, and may be what limits this step."], "run_times": ["a search for a fragment's layers with the learned potential PET-MAD (220 atoms): 5,787 s on 16 vCPUs (AMD EPYC).", "anneals by molecular dynamics, and relaxations with a learned potential, and not DFT (175 atoms): 136 s on one shared H100.", "relaxations with a learned potential, and not DFT (175 atoms): 3 s on one shared H100.", "rev-vdW-DF2 relaxation of a slab in our DFT code, 4 runs (175 atoms): 212 to 501 s each on 16 vCPUs (AMD EPYC).", "rev-vdW-DF2 single point on a slab in our DFT code, with a search for lower electronic states, 3 runs (175 to 181 atoms): 58 to 1,438 s each on 16 vCPUs (AMD EPYC, Intel Xeon).", "a search for a fragment's poses with the learned potential PET-MAD (106 atoms): 143 s on 16 vCPUs (AMD EPYC).", "a search for a step's saddles with the learned potential PET-MAD, 2 runs (106 to 181 atoms): 1,424 to 1,766 s each on 16 vCPUs (Intel Xeon).", "a search for a fragment's poses among spectators with the learned potential PET-MAD (181 atoms): 1,134 s on 16 vCPUs (AMD EPYC).", "rev-vdW-DF2 search for a saddle and its ends in our DFT code, with the learned potential PET-MAD choosing the steps (181 atoms): 2,317 s on 16 vCPUs (AMD EPYC).", "r²SCAN+rVV10 single point on a slab in our DFT code, with a search for lower electronic states, 2 runs (175 to 181 atoms): 311 to 348 s each on 16 vCPUs (AMD EPYC).", "optB88-vdW single point on a slab in our DFT code, with a search for lower electronic states, 2 runs (175 to 181 atoms): 117 to 140 s each on 16 vCPUs (AMD EPYC).", "RPBE single point on a slab in our DFT code, with a search for lower electronic states, 2 runs (175 to 181 atoms): 86 to 116 s each on 16 vCPUs (AMD EPYC).", "rev-vdW-DF2 force constants of an adsorbate by finite differences in our DFT code (181 atoms): 1,427 s on 16 vCPUs (AMD EPYC)."]}